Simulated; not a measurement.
{"formula": "MgGeAs2", "space_group": "I-42d", "property": "quasiparticle band gap", "method": {"name": "G₀W₀ from r²SCAN, without phonons or spin–orbit coupling, but for the values that name the coupling", "program": "dft", "known_error": "In our tests on 44 semiconductors without heavy atoms, none an oxide, G₀W₀ from r²SCAN missed the measured band gap by 0.15 eV on average, and was more often too wide."}, "notes": ["For the gap with spin–orbit coupling, each band edge is moved as the coupling moves it in r²SCAN.", "The DFT code gives the quasiparticle levels, and our own scripts extrapolate them in plane waves and k-points and interpolate them onto a denser mesh of k-points."], "values": {"band_gap_eV": 1.7, "gap_type": "direct", "valence_top_at": "Γ", "conduction_bottom_at": "Γ", "least_direct_gap_eV": 1.7, "numerical_error_eV": 0.06, "quasiparticle_weight_at_valence_top": 0.76, "quasiparticle_weight_at_conduction_bottom": 0.78, "gap_between_the_same_states_in_r²SCAN_eV": 1.22, "gap_between_the_same_states_with_bare_exchange_eV": 6.2, "band_gap_with_spin_orbit_eV": 1.65, "least_direct_gap_with_spin_orbit_eV": 1.65}, "structure": {"cell": {"a": 5.963, "c": 11.097}, "sites": [["Mg", "4a", 0, 0, 0], ["Ge", "4b", 0, 0, 0.5], ["As", "8d", 0.2753, 0.25, 0.125]], "relaxed_in": "r²SCAN", "starting_structure": "a calculated one from the Materials Project"}, "ground_state": {"method": "r²SCAN", "program": "dft", "energy_above_hull_meV_per_atom": 8, "band_gap_eV": 1.22, "magnetic_order": "none"}, "notes_on_the_results": {"notes": ["On 64 k-points, with the screening and the empty bands cut off at 100 eV, G₀W₀'s gap is an unconverged 1.74 eV. Extrapolating the mesh, from 32 and 64 points, changes that by +0.02 eV. Extrapolating the basis, by runs with harder PAW files and cutoffs of up to 260 eV on a coarser mesh, and by a remainder that is fitted to higher cutoffs in small cells, changes it by −0.06 eV. The numerical error is about ±0.06 eV, mostly from the basis."]}, "run_times": {"this_property": ["G₀W₀@r²SCAN quasiparticle energies with their ground state, 5 runs (8 atoms): from 56 s (4 k-points, 502 bands, 100 eV screening cutoff) to 37 min (4 k-points, 1,932 bands, 260 eV screening cutoff) on 4 vCPUs (Intel Xeon), summing to 53 min.", "G₀W₀@r²SCAN quasiparticle energies with their ground state (8 atoms, 4×4×4 k-mesh, 502 bands, 100 eV screening cutoff): 4.0 min on 16 vCPUs (AMD EPYC).", "r²SCAN single point with band energies, 2 runs (8 atoms, 75 k-points): 8 s (bands at 1 k-point) and 22 s (bands at 10 k-points) on 4 vCPUs (Intel Xeon).", "r²SCAN+SOC single point with band energies (8 atoms, 75 k-points, with a search for the band edges): 38 s on 16 vCPUs (AMD EPYC).", "Together these used 4.8 vCPU-hours."]}}